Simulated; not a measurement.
{"series": "Reduction of Mo(V) with 2 × L, at a net charge of −2, to Mo(IV), with a proton for each electron", "what_changes": "the ligand L", "about": "These values are gathered from the members' own records, and the series may have further members that aren't given here. A pair of members is compared in the methods that have both. The methods disagree on it if two put it in opposite orders, each by more than any stated margin, and it's otherwise too close to tell if one is within that margin. Signs are counted likewise. A percentage is null where the mean size is within the margin. Agreement between methods doesn't show that they're right.", "quantities": [{"quantity": "standard potential against the hydrogen electrode, in V, with 12 outer waters", "methods_and_checks": ["Single points in def2-TZVPD and SMD water, with any CCSD(T) in a local approximation (DLPNO) and near its basis limit, on B3LYP-D4's structures and vibrations of the lowest forms that a learned potential proposed, at 25 °C. Any CCSD(T) has ωB97M-V's outer waters. All methods share their arrangements, which scatter by about 6 kJ/mol a solute, so small differences between members may be chance. Against 76 potentials that were measured, or follow from measured constants, ωB97M-V's values with 12 outer waters were 0.20 V off on average (34% of their mean size), with a mean error of +0.12. The other methods' average misses were: PBE0-D3(BJ) 0.19, r²SCAN-D4 0.31, CCSD(T) 0.08 (on 12). Between like-charged cases that differ only in the ion or the ligand, the 104 changes were off by 35% of their measured mean size, and 96% of the 83 of 0.2 V or more had the right sign. Within one oxidation state, the 46 changes were off by 14% of their measured mean size, and 100% of the 35 of 0.2 V or more had the right sign. The check of ωB97M-V, whose marks were 0.3 V, 50% and 85%, was passed."], "members": [{"member": "chloride", "note": "[MoOCl₂(OH)₃]²⁻ + H⁺ + e⁻ ⇌ [MoCl₂(OH)₄]²⁻.", "ωB97M-V": 0.02, "PBE0-D3(BJ)": -0.09, "r²SCAN-D4": -0.35}, {"member": "fluoride", "note": "[MoOF₂(OH)₃]²⁻ + H⁺ + e⁻ ⇌ [MoF₂(OH)₄]²⁻.", "ωB97M-V": -0.31, "PBE0-D3(BJ)": -0.33, "r²SCAN-D4": -0.62}], "agreement": {"margin": 0.05, "all methods": {"on_each_member's_sign": {"agree": 1, "disagree": 0, "too_close_to_tell": 1}, "on_each_pair's_order": {"agree": 1, "disagree": 0}}, "PBE0-D3(BJ) against ωB97M-V": {"on_each_member's_sign": {"agree": 1, "disagree": 0, "too_close_to_tell": 1}, "on_each_pair's_order": {"agree": 1, "disagree": 0}, "mean_difference": -0.065, "mean_absolute_difference_as_percent_of_the_mean_size": 39.4, "mean_absolute_difference_in_changes_between_members_as_percent_of_their_mean_size": 27.3}, "r²SCAN-D4 against ωB97M-V": {"on_each_member's_sign": {"agree": 1, "disagree": 0, "too_close_to_tell": 1}, "on_each_pair's_order": {"agree": 1, "disagree": 0}, "mean_difference": -0.34, "mean_absolute_difference_as_percent_of_the_mean_size": 206.1, "mean_absolute_difference_in_changes_between_members_as_percent_of_their_mean_size": 18.2}}}, {"quantity": "standard potential against the hydrogen electrode, in V, with no outer waters", "methods_and_checks": ["Single points in def2-TZVPD and SMD water, with any CCSD(T) in a local approximation (DLPNO) and near its basis limit, on B3LYP-D4's structures and vibrations of the lowest forms that a learned potential proposed, at 25 °C. Each species' form was chosen by ωB97M-V, allowing for outer waters, and so needn't be its lowest without them, or in another method. Against 76 potentials that were measured, or follow from measured constants, ωB97M-V's values with no outer waters were 0.47 V off on average (83% of their mean size), with a mean error of +0.43. The other methods' average misses were: PBE0-D3(BJ) 0.36, r²SCAN-D4 0.27, LC-ωPBE-D3(BJ) 0.44, CCSD(T) 0.29 (on 12). Between like-charged cases that differ only in the ion or the ligand, the 104 changes were off by 29% of their measured mean size, and 99% of the 83 of 0.2 V or more had the right sign. Within one oxidation state, the 46 changes were off by 18% of their measured mean size, and 100% of the 35 of 0.2 V or more had the right sign. The check of ωB97M-V, whose marks were 0.3 V, 50% and 85%, was missed."], "members": [{"member": "chloride", "note": "[MoOCl₂(OH)₃]²⁻ + H⁺ + e⁻ ⇌ [MoCl₂(OH)₄]²⁻.", "ωB97M-V": 0.01, "PBE0-D3(BJ)": -0.1, "r²SCAN-D4": -0.39, "LC-ωPBE-D3(BJ)": 0.08}, {"member": "fluoride", "note": "[MoOF₂(OH)₃]²⁻ + H⁺ + e⁻ ⇌ [MoF₂(OH)₄]²⁻.", "ωB97M-V": -0.27, "PBE0-D3(BJ)": -0.38, "r²SCAN-D4": -0.66, "LC-ωPBE-D3(BJ)": -0.21}], "agreement": {"margin": 0.05, "all methods": {"on_each_member's_sign": {"agree": 1, "disagree": 1}, "on_each_pair's_order": {"agree": 1, "disagree": 0}}, "PBE0-D3(BJ) against ωB97M-V": {"on_each_member's_sign": {"agree": 1, "disagree": 0, "too_close_to_tell": 1}, "on_each_pair's_order": {"agree": 1, "disagree": 0}, "mean_difference": -0.11, "mean_absolute_difference_as_percent_of_the_mean_size": 78.6, "mean_absolute_difference_in_changes_between_members_as_percent_of_their_mean_size": 0.0}, "r²SCAN-D4 against ωB97M-V": {"on_each_member's_sign": {"agree": 1, "disagree": 0, "too_close_to_tell": 1}, "on_each_pair's_order": {"agree": 1, "disagree": 0}, "mean_difference": -0.395, "mean_absolute_difference_as_percent_of_the_mean_size": 282.1, "mean_absolute_difference_in_changes_between_members_as_percent_of_their_mean_size": 3.6}, "LC-ωPBE-D3(BJ) against ωB97M-V": {"on_each_member's_sign": {"agree": 1, "disagree": 0, "too_close_to_tell": 1}, "on_each_pair's_order": {"agree": 1, "disagree": 0}, "mean_difference": 0.065, "mean_absolute_difference_as_percent_of_the_mean_size": 46.4, "mean_absolute_difference_in_changes_between_members_as_percent_of_their_mean_size": 3.6}}}]}